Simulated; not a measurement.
{"formula": "BiSnSbO6", "space_group": "P-31c", "property": "point defect", "of": {"defect": "Bi vacancy"}, "method": {"name": "r²SCAN supercell at one k-point, searched from several starting structures in PBEsol, corrected for its size, and set against HSE06's band edges", "program": "VASP 6.6.1, with our DFT code for the band edges and the permittivity, and pydefect 0.10.1 for the correction", "known_error": "This sort of defect wasn't checked systematically, but donors' levels deeper than 0.1 eV were 0.4 eV from measured ones on average, and anion vacancies' 0.6 eV, and localised holes were up to 0.8 eV too deep; formation energies were 0.5 eV off for Schottky and Frenkel pairs, nearly all in halides, and a like calculation of neutral oxygen vacancies was 0.8 eV off."}, "notes": ["Charges from +3 to −3 were calculated, in a supercell of 72 atoms whose images lie 9.9 Å apart. There, at one mean-value k-point, away from Γ, VASP relaxed 31 defect structures with PBEsol, and then, with r²SCAN, the best at each charge that the defect held. A relaxation stops, often at its first step in the second functional, once it is predicted to gain under 4 meV more in the first or 8 meV in the second, and that gain is counted. One that runs out of steps may have up to 50 meV left. The size correction (after Kumagai and Oba) uses a static permittivity of 23 to 24 by axis.", "At a charge of −1 or above, the vacancy's holes can bond the anions around it in many ways. So further starting structures brought those anions together, or moved one towards the empty site. The most promising new structures, if any, were also relaxed in r²SCAN, and count where it finds them clearly lower. A still lower one isn't ruled out.", "The remaining notes are on the crystal's structure and ground state.", "With spin–orbit coupling a gap in r²SCAN is usually too narrow, so it needn't be nearer the real one than the gap without."], "caution": "Some of these results are doubtful; see the notes after them.", "structure": {"cell": {"a": 5.359, "c": 9.925}, "sites": [["Bi", "2b", 0, 0, 0], ["Sn", "2c", "1/3", "2/3", 0.25], ["Sb", "2d", "2/3", "1/3", 0.25], ["O", "12i", 0.0104, 0.3699, 0.6395]], "relaxed_in": "r²SCAN", "starting_structure": "a calculated one from the Alexandria database"}, "values": {"host_band_gap_eV": 3.44, "stable_charges": null, "transition_levels": [{"charges": "-1/-2", "above_valence_band_eV": null, "below_conduction_band_eV": null}, {"charges": "-2/-3", "above_valence_band_eV": 0.76, "below_conduction_band_eV": 2.68, "kind": "hole localised at the defect"}], "formation_energy_with_fermi_level_at_valence_band_top_eV": {"+1": 6.54, "-1": null, "-2": 7.38, "-3": 8.14}, "formation_energy_with_fermi_level_in_mid_gap_eV": 2.98, "growth_for_these_energies": {"favours_the_defect": "most", "chemical_potentials_from_elements_at_0_K_eV": {"Bi": -2.36}, "in_equilibrium_with": ["the phases into which the crystal would decompose, in its place", "O₂ gas at 1000 K and 1 bar", "solid BiSbO₄ from the Materials Project", "solid BiSb₃O₈ from our own calculations"]}, "opposite_growth": {"chemical_potentials_from_elements_at_0_K_eV": {"Bi": -0.08}, "in_equilibrium_with": ["the phases into which the crystal would decompose, in its place", "solid SnO₂ from the Materials Project", "solid BiSbO₄ from the Materials Project", "solid Sb₂O₃ from the Materials Project", "solid Bi₂Sn₂O₇ from OQMD"], "adds_to_formation_energy_eV": 2.28}, "unpaired_electrons": {"-2": 1, "-3": 0}}, "ground_state": {"method": "r²SCAN", "program": "our DFT code", "energy_above_hull_meV_per_atom": 29, "magnetic_order": "none"}, "notes_on_the_results": {"notes": ["Aligned by the mean electrostatic potential, HSE06's valence-band top lies 0.48 eV below r²SCAN's, and its conduction-band bottom 0.21 eV above r²SCAN's, whose gap is 2.75 eV with the supercell's settings. These values leave out spin–orbit coupling, which narrows the ground state's gap by 0.38 eV. Unless it is said below, a deep level stays put while those edges move, so its depth changes by that edge's shift.", "The level (−1/−2) isn't given: a further hole may well be held like the one before it, but this method can't show how deeply. At the level (−2/−3) the hole is localised on a single O (one with 1 Sb and 1 Sn neighbours). Its energy is taken from the orbital that it empties, in the distorted cell with that orbital filled, since r²SCAN would spread it out, and moves with the valence-band top from r²SCAN to HSE06.", "At a charge of −3, its 6 nearest O (at first 2.40 Å away) move about 0.1 Å outwards. At a charge of +1, with two unpaired electrons and 91% of the atoms' spin on two O, one O atom nearby moves 2.3 Å, into the empty site, and then has 1 O at 1.24 Å. At a charge of −2 the defect has the localised hole. 85% of its orbital is on one O. The O's bond to Sb, of 1.93 Å, lengthens by 0.12 Å, and its bond to Sn, of 2.00 Å, lengthens by 0.14 Å.", "These energies put the crystal 29 meV per atom above its competing phases of other formulas, which is within the functional's error, so it is taken as level with them, which narrows the chemical potentials' range or fixes them.", "The following capture's numbers are only for information, and aren't settled, since the energy of one of its two charges isn't. At a charge of +1 the defect can capture an electron from the conduction-band bottom, which frees 2.68 eV. The atoms then move, by 3.4 amu^½ Å in mass-weighted distance, and give 1.70 eV to phonons, so the emission peaks at 0.98 eV. Of that relaxation, 0.34 eV is the correction for the cell's size, mostly for the ions' polarisation beyond it. The motion and its forces are only those within the cell. By the forces that set off that motion, the phonons' mean energy is 69 meV, and so the Huang–Rhys factor is 25. That makes the band 0.80 eV wide at half its height in the cold, and 0.86 eV at 300 K. The two states' parabolas cross 0.14 eV up, which is the classical barrier to capture without light. Any error in HSE06's gap passes into these energies. This capture is at the level (+1/0), 0.76 eV above the valence-band top and 2.68 eV below the conduction-band bottom. That isn't among the levels above, since the state at a charge of 0 misses being stable by 0.48 eV where it comes nearest. In that state, with one unpaired electron and 75% of the atoms' spin on one O, one O atom nearby moves 2.3 Å, into the empty site, and then has 1 O at 1.36 Å.", "These further numbers aren't settled. By r²SCAN's own states, at +3, +2, +1, 0, −1 and −3, without the trapped one, (+1/−3) lies 0.40 eV above the valence-band top.", "With the Fermi level at the conduction-band bottom, Sn on Bi's site and a distant vacancy of Sn together cost 1.0 eV less, so there this vacancy may turn into such a pair. Whether a charge more positive than −1 is stable isn't known, since that turns on an energy that this method can't give.", "These numbers aren't settled, and are only for information. The charges that came out stable are +1, −2 and −3. With the Fermi level at the valence-band top, the formation energy came out at 6.62 eV at a charge of +2, 7.30 eV at 0 and 7.32 eV or less at −1. A bound isn't a run's energy, but that of the next charge with a weakly bound carrier added. Counted from the valence-band top, the runs put the level (+1/−2) at 0.28 eV.", "O₂ is taken as no richer than at 1000 K and 1 bar, and all else is at 0 K. With the Fermi level less than 0.73 eV below the conduction-band bottom its energy is below zero, so it would form until it had pushed the Fermi level back.", "The size correction reaches 2.0 eV, so the energy at a charge of −3 is less sure. Each charge's spin was chosen at a k-point that splits degenerate levels, and in PBEsol unless another came close there, so a higher one may be the true one. Only the nearest neighbours are listed, so longer bonds may be left out. In such a compound of Bi, HSE06's gap may be too wide as well as too narrow, and the levels' depths err with it. The edges' error also passes into the formation energies of charged states, and of those with a shallow or localised carrier.", "The remaining notes are on the crystal's structure and ground state.", "Without spin–orbit coupling, a wide gap in r²SCAN of an oxide of Bi is typically within about 10% of the measured edge of absorption."]}, "run_times": {"this_property": ["Our DFT code, r²SCAN single point (18 atoms, 48 k-points): 13 s on 4 vCPUs (AMD EPYC).", "Our DFT code, HSE06 single point (18 atoms, 48 k-points): 42 s on 16 vCPUs (AMD EPYC).", "Our DFT code, r²SCAN single point with band energies (18 atoms, 75 k-points, bands at 4 k-points): 10 s on 4 vCPUs (AMD EPYC).", "Our DFT code, r²SCAN DFPT Γ-point phonons, permittivity and Born charges with their ground state (18 atoms, 48 k-points, further k-points of its own for the field's response): 47 s on 16 vCPUs (AMD EPYC).", "pydefect, finite-size charge corrections, 37 runs: 2 to 4 s each on 4 vCPUs, summing to 78 s.", "Its runs, timed or not, include those on the perfect crystal, and any on an element, but not those behind its hull of competing phases."]}}